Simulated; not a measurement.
{"formula": "KPbBr3", "space_group": "R3c", "property": "relaxed structure and formation energy", "method": {"name": "r²SCAN+rVV10", "program": "dft"}, "notes": ["A learned potential took the relaxation's first steps, and DFT finished it. No distortion of lower symmetry was looked for, except any that an order of spins or orbitals brings, so the crystal may be unstable against one.", "The values with spin–orbit coupling rest on a further run, with no atom moved. All the others leave it out. In our tests on four compounds of Pb, formation energies lay 0.12 eV per atom below measured enthalpies on average without the coupling, and 0.03 below with it.", "The hull is built from a list of measured and predicted phases of these elements, in the same method. Most of those were relaxed by a learned potential and then loosely by DFT, which in a few left the potential's cell as it was.", "Without spin–orbit coupling, which lowers free atoms of Tl, Pb, Bi and Po, the cohesive energy is too high.", "The formation energy is relative to bcc K, fcc Pb and solid Br₂.", "Without spin–orbit coupling, the gap in r²SCAN+rVV10 of a halide of Tl or Pb is typically about 10% too narrow.", "With spin–orbit coupling a gap in r²SCAN+rVV10 is usually too narrow, so it needn't be nearer the real one than the gap without."], "values": {"formation_energy_eV_per_atom": -1.402, "energy_above_hull_meV_per_atom": 41, "cohesive_energy_eV_per_atom": 3.1, "band_gap_eV": 2.94, "gap_is_direct": true, "least_direct_gap_eV": 2.94, "density_g_per_cm3": 4.33, "volume_Å3_per_atom": 37.26, "magnetic_order": "none", "formation_energy_with_spin_orbit_eV_per_atom": -1.345, "band_gap_with_spin_orbit_eV": 1.81, "least_direct_gap_with_spin_orbit_eV": 1.83, "dimensions_of_bonding": 3, "is_polar": true, "nearest_neighbours_Å": {"Pb–Br": 3.01, "K–Br": 3.23}, "neighbours": {"K": "6 Br (3 at 3.23 and 3 at 3.36 Å) [KBr₆ octahedron, angles 75 to 112°]", "Pb": "6 Br (3 at 3.01 and 3 at 3.02 Å) [PbBr₆ octahedron, angles 85 to 98°]", "Br": "2 Pb at 3.01 and 3.02 Å and 2 K at 3.23 and 3.36 Å"}, "lowest_mixture_of_other_formulas": [{"formula": "KPb2Br5", "space_group": "P2_1/c", "share_of_atoms": 0.8, "formation_energy_eV_per_atom": -1.308, "structure_is_from": "the Materials Project"}, {"formula": "KBr", "space_group": "Fm-3m", "share_of_atoms": 0.2, "formation_energy_eV_per_atom": -1.979, "structure_is_from": "the Materials Project"}], "energy_above_that_mixture_meV_per_atom": 41}, "structure": {"cell": {"a": 8.018, "c": 20.075}, "sites": [["K", "6a", 0, 0, 0], ["Pb", "6a", 0, 0, 0.2128], ["Br", "18b", 0.0617, 0.3541, 0.2856]], "relaxed_in": "r²SCAN+rVV10", "before_relaxation": {"source": "a calculated one from the Alexandria database", "space_group": "R3c", "cell": {"a": 8.099, "c": 20.795}, "sites": [["K", "6a", 0, 0, 0], ["Pb", "6a", 0, 0, 0.2098], ["Br", "18b", 0.0638, 0.3509, 0.284]]}}, "notes_on_the_results": {"notes": ["Through its 6 Br, Pb shares corners with 6 Pb (Pb–Br–Pb 143°). That count leaves out K.", "Another structure of this formula, one built by analogy in space group Pnma, lies 38 meV per atom below the crystal. That structure has a formation energy of −1.440 eV per atom and 32.4 Å³ per atom, and is listed with 20 atoms in its primitive cell. On its own mesh of k-points, that structure's gap is 3.7 eV in r²SCAN+rVV10.", "No moments survive from a start with parallel spins.", "The band gap is direct, at Γ."], "on_the_method": {"known_error": "On compounds with a large volume per atom in our tests, it missed measured formation enthalpies by 0.06 eV per atom and volumes by 1.7% on average. Its competing phases and elements may have used any of our builds. Put on one zero, their energies agreed within 0.13 meV per atom in nine of ten, but about one magnetic run in fifty ended in another state."}}, "run_times": {"relaxation_and_ground_state": ["The learned potential PET-MAD, first guess at the structure, which DFT may not use (10 atoms): 13 s on 4 vCPUs (AMD EPYC).", "r²SCAN+rVV10 single point, 2 runs (10 atoms): 11 s (16 k-points) and 15 s (3×3×3 k-mesh, spin-polarised) on 4 vCPUs (Intel Xeon).", "r²SCAN+rVV10 relaxation (10 atoms, 3×3×3 k-mesh, 6 steps): 17 s on 4 vCPUs (Intel Xeon).", "r²SCAN+rVV10 relaxation (10 atoms, 5×5×5 k-mesh, 2 steps): 10 s on 16 vCPUs (Intel Xeon).", "r²SCAN+rVV10 single point with band energies, 4 runs (10 atoms, 3×3×3 k-mesh): from 10 s (bands at 3 k-points) to 17 s (bands at 15 k-points) on 4 vCPUs (Intel Xeon), summing to 50 s.", "r²SCAN+rVV10+SOC single point with band energies, 2 runs (10 atoms, 16 k-points): 6 s (bands at 9 k-points) and 14 s (with a search for the band edges over many further k-points) on 16 vCPUs.", "Together these used 15 vCPU-minutes."]}}